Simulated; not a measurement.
{"formula": "La3Ga5SnO14", "space_group": "P321", "property": "band gap under pressure", "method": {"name": "r²SCAN, from cells of slightly less and more volume with the shape and atoms relaxed, at 0 K", "program": "dft", "known_error": "In our tests of r²SCAN on nine mostly stiff crystals without moments, the gap's dE/d ln V was on average 1.0 eV from the measured one and its dE/dP 7 meV per GPa, though a soft crystal's error per GPa can be many times that."}, "notes": ["The slopes leave out spin–orbit coupling, which can change them.", "The remaining notes are on the crystal's structure and ground state.", "The gap in r²SCAN is typically 20 to 30% too narrow, by our tests."], "values": {"gap_slope_with_pressure_meV_per_GPa": 38.6, "gap_slope_with_log_volume_eV": -5.27, "least_direct_gap_slope_with_log_volume_eV": -5.1, "hydrostatic_bulk_modulus_GPa": 137}, "structure": {"cell": {"a": 8.281, "c": 5.167}, "sites": [["La", "3e", 0.4279, 0, 0], ["Ga", "2d", "1/3", "2/3", 0.4697], ["Ga", "3f", 0.7558, 0, 0.5], ["Sn", "1a", 0, 0, 0], ["O", "2d", "1/3", "2/3", 0.8191], ["O", "6g", 0.0828, 0.2266, 0.7585], ["O", "6g", 0.147, 0.6886, 0.3049]], "relaxed_in": "r²SCAN", "starting_structure": "a measured one from the Crystallography Open Database"}, "ground_state": {"method": "r²SCAN", "program": "dft", "energy_above_hull_meV_per_atom": 0, "band_gap_eV": 4.12, "band_gap_with_spin_orbit_eV": 4.11, "magnetic_order": "none"}, "notes_on_the_results": {"notes": ["With 2% less and more volume (steps of 0.02 in ln V), and the shape and atoms relaxed, the pressure changes by +2.85 and −2.61 GPa, which is a bulk modulus of 137 GPa. Each 1% of volume changes a by 0.40% and c by 0.21%.", "The r²SCAN gap changes by +104 meV when squeezed and by −107 meV when stretched, so dE/d ln V is −5.27 eV and dE/dP is 38.6 meV per GPa.", "The least direct gap changes by +101 meV when squeezed and by −103 meV when stretched, so its dE/d ln V is −5.10 eV and its dE/dP is 37.3 meV per GPa."]}, "run_times": {"this_property": ["r²SCAN relaxation in a fixed cell, 5 runs (23 atoms, 175 k-points): from 20 s (3 steps) to 37 s (5 steps) on 16 vCPUs (AMD EPYC), summing to 2.3 min.", "r²SCAN single point with band energies, 3 runs (23 atoms, 36 k-points, bands at 16 k-points): 24 to 27 s each on 4 vCPUs (AMD EPYC), summing to 75 s.", "Together these used 42 vCPU-minutes."]}}